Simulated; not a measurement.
{"material": "Co(0001) on Ta₂O₅(100) (B-type pentoxide structure)", "family": "metal films on oxides and halides", "design": {"metal": "Co(0001)", "substrate": "Ta2O5(100)"}, "interface": "Co(0001) on Ta₂O₅(100) (B-type pentoxide structure)", "metal_structure": "hcp", "model": "A clean film on a clean face, at 0 K. It is strained to a common cell with at least six of its atoms to a layer, and never to a smaller one or a multiple of that, even where the two lattices match, so it usually meets the face at many different sites. The work of adhesion is the work to part them, or twice the metal's surface energy if that is less. The contact angle follows from it by the Young–Dupré equation.", "method": "r²SCAN+rVV10 with PAW at 450 eV, in the DFT code. The learned potential PET-MAD searched for the face's reconstruction and the film's placing, and DFT relaxed the lowest that it found, with the ceramic's lower half held and the film's outer layers rigid. There is no dipole correction. Each material's crystal and surface energy, and an insulator's band edges, were calculated once beforehand, and aren't among this design's timed runs.", "check_against_measurements": {"summary": "The work of adhesion was compared with published wetting, mostly read at second hand (Harding 1970, Ogino 1973, Li 1992, Gladkikh 2015, and others). Nearly all is of liquid drops, whose works were divided by 0.78, the median ratio of the liquids' measured tensions to the calculated surface energies. On 46 pairs, changes were 0.73 J/m² off, against 0.84 for predicting none, but changes of substrate alone were no better than predicting none, and Fe, Co and Ni on silica came out about 1 J/m² too low. So the least change is supported only for a change of metal. A single contact angle, fitted to all pairs, does better, at 0.60. Pairs that reacted in the laboratory were left out, though some are allowed here, such as Ti on MgO. The angle was not scored, and the height and the barrier are unchecked. Three pairs that were found later, on Y₂O₃ and BaTiO₃, were missed by 0.4 to 0.6 J/m², and leave those figures nearly as they are. Only 16 of the listed crystals were compared, so the rest are unchecked, as are films of Sb, Bi and compounds.", "properties": {"work of adhesion": {"bar": "missed, with an error in a change of 0.73 J/m² where at most 0.45 was allowed, and 73% of signs right where 80% were needed", "least_change_taken_as_resolved": "0.8 J/m²"}}, "failed": {"a work of adhesion's change between two substrates": "an error in a change of 0.68 J/m², against a bar of 0.45 and 0.60 for predicting no change"}}, "warnings": ["The pair was screened for reactions by a potential with no spin, which can miss this metal's.", "There is no Hubbard U, and no spin unless the metal is a magnet, so electrons that pass to the oxide's cations are poorly described."], "work_of_adhesion_J_per_m2": 1.22, "work_to_part_J_per_m2": 1.22, "work_to_part_before_sides_relax_J_per_m2": 1.84, "work_to_part_by_PET_MAD_J_per_m2": 1.22, "contact_angle_degrees": 121, "metal_surface_energy_J_per_m2": 2.55, "ceramic_surface_energy_mean_of_both_faces_J_per_m2": 1.26, "first_layer_above_highest_ceramic_atom_angstrom": 1.64, "first_layer_to_nearest_ceramic_atom": {"Co–O": {"least_angstrom": 1.98, "mean_angstrom": 2.43}, "Co–Ta": {"least_angstrom": 2.57, "mean_angstrom": 3.04}}, "in_the_top_angstrom_of_a_cell_of_the_bare_face": "4 O and 2 Ta", "area_angstrom2": 80.1, "film_principal_strains": [0.0599, -0.0418], "angle_as_laid_between_film_shortest_in_plane_bond_and_face_shortest_repeat_degrees": 8.1, "k_mesh": [4, 3, 1], "electron_barrier_with_HSE06_edges_eV": 1.0, "ceramic_HSE06_gap_on_its_mesh_eV": 4.79, "barrier_range_over_the_middle_atoms_eV": 0.57, "barrier_definition": "The bulk's HSE06 conduction edge, lined up on the electrostatic potential at the slab's middle atoms, less the slab's r²SCAN+rVV10 Fermi level. The range is the span of those atoms' line-ups. That span is between single sites of a thin, relaxed slab, and isn't the mean's error. In 173 test designs the innermost atoms alone moved the mean by at most about 0.25 eV.", "bulk_HSE06_and_r2SCAN_edges_seconds_on_16_CPUs": 100, "crystals": ["Ta₂O₅ is indexed in C2/c, with a = 12.782 Å, b = 4.846 Å, c = 5.512 Å, β = 104.2°, as DFT relaxed it. It started from the Crystallography Open Database's entry 1528678, of Nb2O5, which PET-MAD relaxed first."], "structure_relaxed_by_PET_MAD": {"cell_angstrom": [[4.846, 5.512, 0.0], [-9.691, 5.512, 0.0], [0.0, 0.0, 29.927]], "elements": ["O", "O", "O", "O", "O", "O", "Ta", "Ta", "Ta", "Ta", "Ta", "Ta", "O", "O", "O", "O", "O", "O", "O", "O", "O", "O", "O", "O", "O", "O", "O", "O", "O", "O", "Ta", "Ta", "Ta", "Ta", "Ta", "Ta", "O", "O", "O", "O", "O", "O", "O", "O", "O", "O", "O", "O", "Ta", "Ta", "Ta", "Ta", "Ta", "Ta", "O", "O", "O", "O", "O", "O", "O", "O", "O", "O", "O", "O", "O", "O", "O", "O", "O", "O", "Ta", "Ta", "Ta", "Ta", "Ta", "Ta", "O", "O", "O", "O", "O", "O", "Co", "Co", "Co", "Co", "Co", "Co", "Co", "Co", "Co", "Co", "Co", "Co", "Co", "Co", "Co", "Co", "Co", "Co", "Co", "Co", "Co", "Co", "Co", "Co", "Co", "Co", "Co", "Co", "Co", "Co", "Co", "Co", "Co", "Co", "Co", "Co", "Co", "Co", "Co", "Co", "Co", "Co", "Co", "Co", "Co", "Co", "Co", "Co", "Co", "Co", "Co", "Co", "Co", "Co", "Co", "Co", "Co", "Co", "Co", "Co"], "positions_angstrom": [[-4.699, 5.942, 5.5], [0.146, 0.429, 5.5], [0.146, 5.942, 5.5], [-4.989, 3.185, 5.5], [-4.989, 8.697, 5.5], [-0.143, 3.185, 5.5], [-3.766, 9.945, 6.303], [1.08, 4.433, 6.303], [-3.766, 4.433, 6.303], [-1.078, 7.189, 6.302], [-5.924, 7.189, 6.302], [-1.078, 1.677, 6.302], [-2.555, 8.439, 6.341], [2.29, 2.927, 6.341], [-2.555, 2.927, 6.341], [-7.133, 5.682, 6.339], [2.558, 5.682, 6.339], [-2.287, 5.682, 6.339], [-4.359, 10.042, 8.094], [0.487, 4.53, 8.094], [-4.359, 4.53, 8.094], [-0.487, 7.285, 8.094], [-5.333, 7.285, 8.094], [-0.487, 1.773, 8.094], [-2.145, 9.157, 9.439], [2.701, 3.645, 9.439], [-2.145, 3.645, 9.439], [-2.701, 6.401, 9.439], [-7.547, 6.401, 9.439], [2.145, 6.401, 9.439], [-1.196, 7.629, 9.828], [-6.042, 7.629, 9.828], [-1.196, 2.117, 9.828], [-8.495, 4.873, 9.827], [1.196, 4.873, 9.827], [-3.649, 4.873, 9.827], [-0.35, 5.832, 10.637], [-5.196, 5.832, 10.637], [-0.35, 0.32, 10.637], [-4.496, 8.588, 10.637], [0.35, 3.076, 10.637], [-4.496, 3.076, 10.637], [-2.066, 7.518, 11.787], [-6.928, 7.511, 11.755], [-2.068, 1.992, 11.775], [-7.612, 4.751, 11.768], [2.074, 4.767, 11.778], [-2.774, 4.764, 11.764], [-1.234, 5.71, 12.584], [-6.051, 5.703, 12.521], [3.619, 5.707, 12.588], [-3.612, 8.473, 12.582], [1.208, 2.95, 12.511], [-3.638, 2.938, 12.508], [-5.137, 4.173, 12.97], [-5.129, 9.695, 12.94], [-0.28, 4.175, 12.968], [-4.563, 6.944, 12.964], [0.271, 1.433, 12.973], [0.302, 6.921, 12.953], [-3.018, 8.867, 14.374], [1.965, 3.319, 14.268], [-2.922, 3.32, 14.253], [-1.866, 6.075, 14.34], [-6.804, 6.078, 14.259], [3.028, 5.946, 14.429], [-4.657, 10.662, 16.45], [0.38, 5.212, 15.712], [-4.509, 5.277, 15.783], [-0.36, 7.981, 15.805], [-5.25, 7.995, 15.747], [-0.349, 2.408, 15.768], [-3.682, 8.943, 16.172], [1.184, 3.509, 15.952], [-3.664, 3.585, 15.956], [-1.179, 6.261, 16.143], [-6.138, 6.272, 16.002], [3.537, 6.357, 16.215], [-2.788, 7.287, 16.774], [-7.633, 7.38, 16.696], [-2.839, 1.918, 16.746], [-6.955, 4.633, 16.667], [2.482, 4.534, 17.177], [-2.038, 4.505, 16.652], [2.772, 5.834, 18.687], [4.319, 7.761, 18.658], [1.662, 7.955, 18.533], [-0.736, 8.407, 18.666], [5.94, 9.575, 18.634], [3.244, 9.91, 18.488], [0.707, 10.271, 18.649], [-1.857, 10.506, 18.513], [-4.53, 10.966, 18.455], [4.804, 11.718, 18.678], [2.308, 12.221, 18.569], [-0.25, 12.453, 18.682], [-2.822, 12.776, 18.571], [1.251, 14.32, 18.802], [-1.259, 14.629, 18.611], [4.092, 6.305, 20.489], [5.712, 8.104, 20.496], [3.016, 8.477, 20.481], [0.551, 8.838, 20.496], [7.287, 9.93, 20.594], [4.655, 10.252, 20.476], [2.148, 10.709, 20.476], [-0.54, 11.022, 20.494], [-3.091, 11.354, 20.443], [1.456, 6.611, 20.52], [3.713, 12.503, 20.521], [1.114, 12.843, 20.577], [-1.465, 13.231, 20.5], [-2.045, 9.188, 20.523], [0.071, 15.11, 20.526], [2.652, 5.821, 22.424], [4.267, 7.658, 22.424], [1.683, 8.026, 22.424], [-0.901, 8.393, 22.424], [5.883, 9.496, 22.424], [3.298, 9.863, 22.424], [0.714, 10.23, 22.424], [-1.87, 10.598, 22.424], [-4.455, 10.966, 22.424], [4.914, 11.7, 22.424], [2.329, 12.068, 22.424], [-0.255, 12.435, 22.424], [-2.84, 12.803, 22.424], [1.36, 14.273, 22.424], [-1.224, 14.64, 22.424], [4.052, 6.311, 24.427], [5.667, 8.148, 24.427], [3.083, 8.516, 24.427], [0.499, 8.883, 24.427], [7.283, 9.986, 24.427], [4.698, 10.353, 24.427], [2.114, 10.72, 24.427], [-0.47, 11.088, 24.427], [-3.055, 11.455, 24.427], [1.468, 6.678, 24.427], [3.729, 12.558, 24.427], [1.145, 12.925, 24.427], [-1.44, 13.293, 24.427], [-2.086, 9.25, 24.427], [0.176, 15.13, 24.427]]}, "structure_relaxed_by_DFT": {"cell_angstrom": [[4.846, 5.512, 0.0], [-9.691, 5.512, 0.0], [0.0, 0.0, 29.927]], "elements": ["O", "O", "O", "O", "O", "O", "Ta", "Ta", "Ta", "Ta", "Ta", "Ta", "O", "O", "O", "O", "O", "O", "O", "O", "O", "O", "O", "O", "O", "O", "O", "O", "O", "O", "Ta", "Ta", "Ta", "Ta", "Ta", "Ta", "O", "O", "O", "O", "O", "O", "O", "O", "O", "O", "O", "O", "Ta", "Ta", "Ta", "Ta", "Ta", "Ta", "O", "O", "O", "O", "O", "O", "O", "O", "O", "O", "O", "O", "O", "O", "O", "O", "O", "O", "Ta", "Ta", "Ta", "Ta", "Ta", "Ta", "O", "O", "O", "O", "O", "O", "Co", "Co", "Co", "Co", "Co", "Co", "Co", "Co", "Co", "Co", "Co", "Co", "Co", "Co", "Co", "Co", "Co", "Co", "Co", "Co", "Co", "Co", "Co", "Co", "Co", "Co", "Co", "Co", "Co", "Co", "Co", "Co", "Co", "Co", "Co", "Co", "Co", "Co", "Co", "Co", "Co", "Co", "Co", "Co", "Co", "Co", "Co", "Co", "Co", "Co", "Co", "Co", "Co", "Co", "Co", "Co", "Co", "Co", "Co", "Co"], "positions_angstrom": [[-4.699, 5.942, 5.5], [0.146, 0.429, 5.5], [0.146, 5.942, 5.5], [-4.989, 3.185, 5.5], [-4.989, 8.697, 5.5], [-0.143, 3.185, 5.5], [-3.766, 9.945, 6.303], [1.08, 4.433, 6.303], [-3.766, 4.433, 6.303], [-1.078, 7.189, 6.302], [-5.924, 7.189, 6.302], [-1.078, 1.677, 6.302], [-2.555, 8.439, 6.341], [2.29, 2.927, 6.341], [-2.555, 2.927, 6.341], [-7.133, 5.682, 6.339], [2.558, 5.682, 6.339], [-2.287, 5.682, 6.339], [-4.359, 10.042, 8.094], [0.487, 4.53, 8.094], [-4.359, 4.53, 8.094], [-0.487, 7.285, 8.094], [-5.333, 7.285, 8.094], [-0.487, 1.773, 8.094], [-2.145, 9.157, 9.439], [2.701, 3.645, 9.439], [-2.145, 3.645, 9.439], [-2.701, 6.401, 9.439], [-7.547, 6.401, 9.439], [2.145, 6.401, 9.439], [-1.196, 7.629, 9.828], [-6.042, 7.629, 9.828], [-1.196, 2.117, 9.828], [-8.495, 4.873, 9.827], [1.196, 4.873, 9.827], [-3.649, 4.873, 9.827], [-0.35, 5.832, 10.637], [-5.196, 5.832, 10.637], [-0.35, 0.32, 10.637], [-4.496, 8.588, 10.637], [0.35, 3.076, 10.637], [-4.496, 3.076, 10.637], [-2.065, 7.527, 11.76], [-6.932, 7.517, 11.744], [-2.075, 2.002, 11.753], [-7.61, 4.754, 11.759], [2.069, 4.764, 11.752], [-2.776, 4.754, 11.742], [-1.225, 5.713, 12.514], [-6.04, 5.724, 12.53], [3.622, 5.711, 12.553], [-3.577, 8.502, 12.654], [1.227, 2.957, 12.553], [-3.622, 2.952, 12.563], [-5.113, 4.191, 12.973], [-5.124, 9.71, 12.945], [-0.286, 4.186, 12.939], [-4.573, 6.962, 12.958], [0.258, 1.443, 12.971], [0.281, 6.936, 12.952], [-3.005, 8.834, 14.4], [1.935, 3.303, 14.292], [-2.921, 3.251, 14.308], [-1.996, 6.081, 14.222], [-6.818, 6.062, 14.238], [2.918, 5.983, 14.327], [-4.686, 10.657, 16.291], [0.341, 5.181, 15.628], [-4.522, 5.163, 15.954], [-0.282, 7.875, 15.905], [-5.172, 7.917, 15.81], [-0.38, 2.373, 15.858], [-3.654, 8.958, 16.322], [1.152, 3.51, 16.016], [-3.621, 3.525, 16.067], [-1.263, 6.217, 15.947], [-6.147, 6.285, 15.982], [3.503, 6.281, 16.095], [-2.734, 7.236, 16.702], [-7.618, 7.358, 16.637], [-2.776, 1.81, 16.926], [-6.953, 4.631, 16.647], [2.496, 4.593, 17.059], [-1.991, 4.51, 16.619], [2.582, 6.082, 18.646], [4.295, 7.871, 18.747], [1.617, 8.229, 18.711], [-0.955, 8.519, 18.782], [5.876, 9.677, 18.708], [3.25, 10.066, 18.561], [0.596, 10.402, 18.686], [-1.965, 10.636, 18.569], [-4.579, 11.078, 18.594], [4.839, 11.847, 18.826], [2.209, 12.305, 18.668], [-0.371, 12.585, 18.783], [-2.896, 12.896, 18.616], [1.176, 14.414, 18.893], [-1.332, 14.787, 18.739], [3.989, 6.314, 20.598], [5.631, 8.14, 20.628], [3.0, 8.507, 20.624], [0.39, 8.854, 20.669], [7.198, 10.008, 20.679], [4.58, 10.31, 20.643], [2.012, 10.678, 20.571], [-0.626, 11.045, 20.611], [-3.173, 11.405, 20.541], [1.389, 6.653, 20.689], [3.585, 12.521, 20.67], [1.014, 12.849, 20.692], [-1.592, 13.277, 20.639], [-2.193, 9.216, 20.689], [0.018, 15.129, 20.727], [2.607, 6.178, 22.668], [4.223, 8.016, 22.668], [1.638, 8.383, 22.668], [-0.946, 8.751, 22.668], [5.838, 9.853, 22.668], [3.254, 10.221, 22.668], [0.669, 10.588, 22.668], [-1.915, 10.956, 22.668], [-4.5, 11.323, 22.668], [4.869, 12.058, 22.668], [2.284, 12.426, 22.668], [-0.3, 12.793, 22.668], [-2.884, 13.161, 22.668], [1.315, 14.63, 22.668], [-1.269, 14.998, 22.668], [4.007, 6.668, 24.671], [5.623, 8.506, 24.671], [3.038, 8.873, 24.671], [0.454, 9.241, 24.671], [7.238, 10.343, 24.671], [4.653, 10.711, 24.671], [2.069, 11.078, 24.671], [-0.515, 11.446, 24.671], [-3.1, 11.813, 24.671], [1.423, 7.036, 24.671], [3.684, 12.916, 24.671], [1.1, 13.283, 24.671], [-1.484, 13.65, 24.671], [-2.131, 9.608, 24.671], [0.131, 15.488, 24.671]]}, "run_times": ["search of a film's placings with PET-MAD (144 atoms): 198 s on 16 vCPUs (AMD EPYC).", "r²SCAN+rVV10 relaxation of a slab (144 atoms): 1,556 s on 60 vCPUs (AMD EPYC).", "r²SCAN+rVV10 relaxation of a slab, 4 runs (60 to 84 atoms): 91 to 3,769 s each on 16 vCPUs (AMD EPYC, Intel Xeon).", "r²SCAN+rVV10 levels of a slab (144 atoms): 136 s on 60 vCPUs (AMD EPYC)."]}